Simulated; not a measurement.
{"formula": "Cs2Sc2PaSe6", "space_group": "C2/m", "property": "band gap", "method": {"name": "HSE06, without phonons or spin–orbit coupling", "program": "dft", "known_error": "We have no test on such magnets, and in our tests on four magnetic dioxides of actinides HSE06 missed the measured gap by 0.3 eV on average."}, "notes": ["Spin–orbit coupling, which is left out, splits a partly filled f shell, and may change this gap markedly.", "Coordinates of k are in the reciprocal axes of the conventional cell.", "The remaining notes are on the crystal's structure and ground state.", "Few compounds of Pa have been made, so a missing competing phase is likelier than usual.", "A partly filled 5f shell has several states in r²SCAN, and a calculation can end in one that is up to 0.1 eV per atom above the lowest, with another gap and another ranking of the magnetic orders.", "r²SCAN puts the filled 5f levels of protactinium too high and the empty ones too low, so the real gap may be much wider than r²SCAN's.", "r²SCAN+rVV10 can choose the wrong magnetic order, or give one to a crystal that really has none."], "caution": "The crystal's structure or ground state is in some doubt; see the notes after the results.", "values": {"band_gap_eV": 1.83, "gap_type": "direct", "valence_top_at": "zone-boundary point k = (0.5, 0.5, −0.5)", "conduction_bottom_at": "zone-boundary point k = (0.5, 0.5, −0.5)", "least_direct_gap_eV": 1.83, "band_gap_with_spin_orbit_eV": null}, "structure": {"cell": {"a": 6.946, "b": 12.103, "c": 8.766, "beta": 105.07}, "sites": [["Cs", "4g", 0, 0.1648, 0], ["Sc", "4h", 0, 0.3332, 0.5], ["Pa", "2c", 0, 0, 0.5], ["Se", "4i", 0.2889, 0, 0.3197], ["Se", "8j", 0.232, 0.1724, 0.6794]], "relaxed_in": "r²SCAN+rVV10", "starting_structure": "a calculated one from the Alexandria database"}, "ground_state": {"method": "r²SCAN+rVV10", "program": "dft", "energy_above_hull_meV_per_atom": 2, "band_gap_eV": 0.43, "band_gap_with_spin_orbit_eV": 0.29, "magnetic_order": "ferromagnetic", "kind_of_order_is_decided_in_this_method": false}, "notes_on_the_results": {"notes": ["Both edges belong to the majority spin.", "The valence bands are as high at the zone-boundary point k = (0, 1, 0), to within 0.01 eV.", "HSE06 with spin–orbit coupling isn't set up here for magnets. The change that the coupling makes in r²SCAN+rVV10 would leave a gap of 1.69 eV, but what it does to this partly filled shell there needn't hold in HSE06.", "The remaining notes are on the crystal's structure and ground state.", "The ground state's moments on protactinium are the spins alone, without the orbital moments that spin–orbit coupling brings. The real moments on protactinium, and their order, may be quite different, or they may vanish.", "The magnetic order is undecided, since the lowest states are too close to rank with confidence."]}, "run_times": {"this_property": ["HSE06 single point with band energies, 2 runs (11 atoms, 3×3×3 k-mesh, bands at 5 k-points, spin-polarised): 5.6 to 6.8 min each on 16 vCPUs (Intel Xeon).", "PBEsol+U single point, 2 runs (11 atoms, 12 k-points, spin-polarised): 16 s to 3.3 min each on 4 vCPUs (Intel Xeon).", "PBEsol+U search for the lowest filling of the orbitals (11 atoms, 12 k-points, spin-polarised, light settings): 1.8 min on 4 vCPUs (Intel Xeon).", "Together these used 3.7 vCPU-hours."]}}